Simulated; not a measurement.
{"formula": "Cs2CuI2Cl4", "space_group": "I4/mmm", "property": "band gap", "method": {"name": "HSE06, without phonons or spin–orbit coupling, but for the values that name the coupling", "program": "dft", "known_error": "In our tests on 44 magnetic insulators of 3d metals, HSE06 missed the measured gap, mostly an edge of absorption, by 0.7 eV on average, and was usually too wide."}, "notes": ["The least direct gap is taken within one spin.", "That is with the moments along c, and is only an estimate, since a magnet's band edges may be other states in the two methods.", "Coordinates of k are in the reciprocal axes of the conventional cell.", "The remaining notes are on the crystal's structure and ground state.", "r²SCAN+rVV10 can choose the wrong magnetic order, or give one to a crystal that really has none."], "caution": "The crystal's structure or ground state is in some doubt; see the notes after the results.", "structure": {"cell": {"a": 8.06, "c": 8.883}, "sites": [["Cs", "4d", 0, 0.5, 0.25], ["Cu", "2a", 0, 0, 0], ["I", "4e", 0, 0, 0.3463], ["Cl", "8h", 0.1986, 0.1986, 0]], "relaxed_in": "r²SCAN+rVV10", "starting_structure": "a calculated one from the Alexandria database"}, "values": {"band_gap_eV": 1.78, "gap_type": "between opposite spins", "valence_top_at": "zone-boundary point k = (0.5, 0, 0.5)", "conduction_bottom_at": "zone-boundary point k = (0, 0, 1)", "least_direct_gap_eV": 1.96, "least_direct_gap_at": "zone-boundary point k = (0.5, 0.5, 0)", "band_gap_with_spin_orbit_eV": 1.8, "sizes_of_the_largest_moments_within_atomic_spheres_μB": {"Cu": 0.59}}, "ground_state": {"method": "r²SCAN+rVV10", "program": "dft", "energy_above_hull_meV_per_atom": 37, "band_gap_eV": 0.83, "band_gap_with_spin_orbit_eV": 0.85, "magnetic_order": "ferromagnetic", "kind_of_order_is_decided_in_this_method": false}, "notes_on_the_results": {"notes": ["The valence top is in the majority spin, and the conduction bottom in the other.", "The gap with spin–orbit coupling is HSE06's, plus the 0.02 eV that the coupling adds to the gap in r²SCAN+rVV10 on this structure.", "The remaining notes are on the crystal's structure and ground state.", "The magnetic order is undecided, since the lowest states are too close to rank with confidence. The spins lie 7.2 Å or more apart and hardly couple, so they would be paramagnetic at all but the lowest temperatures."]}, "run_times": {"this_property": ["HSE06 single point with band energies (9 atoms, 3×3×3 k-mesh, bands at 7 k-points, spin-polarised): 39 s on 16 vCPUs (Intel Xeon)."]}}